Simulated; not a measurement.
{"formula": "Rb2BaCr2O8", "space_group": "R-3m", "property": "Bader charges", "method": {"name": "r²SCAN, with Bader's analysis of the density", "program": "our DFT code", "known_error": "In our tests on over 100 crystals, our DFT code's and VASP's mean charges of an element differed by 0.01 e in the median, and by about 0.3 e at most, in perchlorates, where our DFT code's match a calculation with all the electrons."}, "notes": ["A Bader charge is not an oxidation state: in a salt it's usually smaller, and in an alloy it also counts how the atoms share the space.", "Our own script averages the atoms' charges, and gives any maximum of the density on a bond between two like atoms of a non-metal or metalloid to those atoms.", "The remaining notes are on the crystal's structure and ground state.", "In a chromate or an alkali metal's vanadate, the gap in r²SCAN can be too wide, as four were by 15 to 23% in our tests."], "values": {"mean_charges_e": {"Rb": 0.89, "Ba": 1.69, "Cr": 2.17, "O": -0.98}, "mean_basin_volumes_Å3": {"Rb": 23.3, "Ba": 24.3, "Cr": 7.1, "O": 16.4}}, "structure": {"cell": {"a": 5.788, "c": 22.318}, "sites": [["Rb", "6c", 0, 0, 0.2007], ["Ba", "3a", 0, 0, 0], ["Cr", "6c", 0, 0, 0.4027], ["O", "6c", 0, 0, 0.3295], ["O", "18h", 0.1548, 0.8452, 0.5731]], "relaxed_in": "r²SCAN", "starting_structure": "a calculated one from the Materials Cloud three-dimensional crystals database, as copied in the data set Massive Atomic Diversity"}, "ground_state": {"method": "r²SCAN", "program": "our DFT code", "energy_above_hull_meV_per_atom": 0, "magnetic_order": "none"}, "run_times": {"this_property": ["Our DFT code, r²SCAN single point with Bader charges (13 atoms, 196 k-points): 15 s on 4 vCPUs (AMD EPYC)."]}}